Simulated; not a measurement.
{"formula": "Fe5Ir6Ga", "space_group": "Cmmm", "property": "electric field gradients and quadrupole couplings", "method": {"name": "r²SCAN", "program": "dft", "known_error": "These runs use the DFT code's usual PAW data, as the ground state did."}, "notes": ["The gradients are for atoms at rest. Vzz is the tensor's principal value of largest size. A coupling is the size of eQVzz/h, for the isotope's tabulated quadrupole moment Q (Stone, IAEA, INDC(NDS)-0833, 2021). A site's number counts its element's sites in the structure's order.", "Spin–orbit coupling is left out, which can move the gradients at and beside Ir. In our tests it moved some heavy elements' by next to nothing, and Bi's in Bi₂Se₃ by over half.", "The gradients are those of the magnetic state, whose order, uneven filling of the orbitals or slight distortion can give a site a gradient or an asymmetry that the structure's symmetry forbids. Where it makes a site's atoms differ, the largest is given. An NQR line leaves out the hyperfine field of that order, which would split it.", "The remaining notes are on the crystal's structure and ground state.", "r²SCAN puts the magnetic metals Cr, Fe and Co too low in energy beside many of their compounds, so one that has been made can seem unstable, most of all where that element is among its competing phases.", "r²SCAN can give a metal moments that are too large, or that the real one lacks, and can choose the wrong order."], "caution": "Some of these results are doubtful; see the notes after them.", "structure": {"cell": {"a": 4.235, "b": 12.704, "c": 6.009}, "sites": [["Fe", "2a", 0, 0, 0], ["Fe", "4i", 0, 0.334, 0], ["Fe", "4j", 0, 0.3309, 0.5], ["Ir", "4l", 0, 0.5, 0.2508], ["Ir", "8n", 0, 0.1662, 0.2495], ["Ga", "2d", 0, 0, 0.5]], "relaxed_in": "r²SCAN", "starting_structure": "a calculated one from the Alexandria database"}, "values": {"sites": {"Fe1": {"Vzz_1e21_V_per_m2": 0.88, "asymmetry": 0.98}, "Fe2": {"Vzz_1e21_V_per_m2": 0.47, "asymmetry": 0.84}, "Fe3": {"Vzz_1e21_V_per_m2": 0.77, "asymmetry": 0.69}, "Ir1": {"Vzz_1e21_V_per_m2": -1.97, "asymmetry": 0.68, "Vzz_axis": "along b", "isotope": "191Ir", "quadrupole_coupling_size_MHz": 38.9, "highest_NQR_line_MHz": 20.9}, "Ir2": {"Vzz_1e21_V_per_m2": 1.64, "asymmetry": 0.71, "Vzz_axis": "along its bonds to Fe and Ga", "isotope": "191Ir", "quadrupole_coupling_size_MHz": 32.3, "highest_NQR_line_MHz": 17.5}, "Ga": {"Vzz_1e21_V_per_m2": -0.1, "asymmetry": 0.93, "isotope": "69Ga", "quadrupole_coupling_size_MHz": 0.405, "highest_NQR_line_MHz": 0.23}}}, "ground_state": {"method": "r²SCAN", "program": "dft", "energy_above_hull_meV_per_atom": 3, "magnetic_order": "antiferromagnetic"}, "notes_on_the_results": {"notes": ["By Löwdin's projections in the DFT code, Ir1's d orbitals hold 8.14 electrons, and dxy + dx²−y² − (dxz + dyz)/2 − dz² is +0.01, with z along the axis of Vzz; Ir2's d orbitals hold 8.15 electrons, and dxy + dx²−y² − (dxz + dyz)/2 − dz² is −0.02, with z along the axis of Vzz. These counts move charge from anions to cations, so they compare only between sites with like neighbours, and to about 0.03 electron. A positive imbalance makes Vzz more positive, but uneven p orbitals, which aren't counted, often outweigh it.", "The gradient at Ir1 and Ir2 is less sure than the known error says.", "At Fe1, Fe2, Fe3 and Ga, a coarser mesh of k-points may change the gradient by up to a quarter, or by 0.04 × 10²¹ V/m² where it is small.", "Where the asymmetry is near 1, Vzz's sign and axis say little.", "The remaining notes are on the crystal's structure and ground state.", "The crystal's relaxation moved far from the starting structure.", "The crystal's relaxation began in space group P2/m with 12 atoms in the primitive cell, and ended within 0.03 Å of the higher symmetry of space group Cmmm."]}, "run_times": {"this_property": ["r²SCAN single point with electric field gradients (24 atoms, 576 k-points, spin-polarised): 2.0 min on 16 vCPUs (Intel Xeon).", "r²SCAN single point with electric field gradients on a coarser k-mesh as a check (24 atoms, 270 k-points, spin-polarised): 89 s on 16 vCPUs (Intel Xeon).", "r²SCAN single point (24 atoms, 270 k-points, spin-polarised): 2.5 min on 16 vCPUs (Intel Xeon).", "Together these used 96 vCPU-minutes."]}}